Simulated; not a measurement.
{"formula": "Ag6Au3In2", "space_group": "C2/m", "property": "optical response and colour of a metal", "method": {"name": "r²SCAN", "program": "dft", "known_error": "In our tests on 21 metals, its reflectance near 633 nm missed the measured one by 4 percentage points in the median, but by 19 to 28 in copper, TiN and AuAl₂, and in an earlier test by 38 in VN."}, "notes": ["The spectrum is that of independent particles, without local fields or spin–orbit coupling. The free electrons' damping isn't calculated, but taken as 0.1 eV. The transitions between bands are smeared by 0.1 eV, and their lifetimes, which would smooth peaks and dips, are left out.", "A reflectance is a flat surface's at normal incidence, and the colour is that of its mirror reflection in daylight. They and ε are means over polarisations. The film is free-standing and has that mean ε, and the sunlight is AM1.5G. The sphere is far smaller than the wavelength, and a value for a range is a mean over photon energy.", "r²SCAN puts the filled d bands of Ag and Au too high, so any transitions from them begin too low, in a true metal by some tenths of an eV.", "The lowest plasmon is taken as the first energy at which ε₁ rises through zero with an ε₂ under 2, or under 5 if that zero is sharp."], "structure": {"cell": {"a": 9.21, "b": 4.206, "c": 10.661, "beta": 105.88}, "sites": [["Ag", "4i", 0.274, 0, 0.9116], ["Ag", "4i", 0.3658, 0, 0.5457], ["Ag", "4i", 0.4514, 0, 0.1774], ["Au", "2a", 0, 0, 0], ["Au", "4i", 0.0923, 0, 0.6383], ["In", "4i", 0.1807, 0, 0.2723]], "relaxed_in": "r²SCAN", "starting_structure": "a calculated one from the Alexandria database"}, "values": {"unscreened_plasma_energy_of_free_electrons_eV": 7.51, "least_unscreened_plasma_energy_over_polarisations_eV": 6.96, "polarisation_of_plasmon_and_onset": "in the direction in which the crystal conducts best", "lowest_plasmon_eV": null, "interband_onset_eV": null, "reflectance_percent": {"450 nm": 66, "550 nm": 75, "633 nm": 84, "650 nm": 85}, "permittivity_at_633_nm": {"ε1": -16, "ε2": 6.6}, "interband_ε2": {"0.5 eV": 113, "0.75 eV": 51, "1 eV": 21, "1.25 eV": 12, "1.5 eV": 8.9, "2 eV": 5.9, "3 eV": 5.9, "5 eV": 3.6}, "plasmonic_quality_−ε1/ε2_at_633_nm": 2.5, "colour_CIELAB": {"L*": 90, "a*": 2, "b*": 9, "C*": 9}, "sunlight_absorbed_by_an_opaque_piece_percent": 17, "daylight_through_a_10_nm_film_percent": 40, "width_of_hyperbolic_range_eV": 0.0, "absorption_of_a_small_sphere_in_water_um2_per_um3": {"400 to 700 nm": 25, "700 to 1350 nm": 1.4}, "mean_interband_ε2_from_800_to_2500_nm": 34}, "ground_state": {"method": "r²SCAN", "program": "dft", "energy_above_hull_meV_per_atom": 21, "magnetic_order": "none"}, "notes_on_the_results": {"notes": ["The free electrons' plasma energy is 7.51 eV (7.9 nearly perpendicular to the bc plane, 7.6 along b and 7.0 at 5° from c). The plasmon is given for light polarised in the direction in which the crystal conducts best. That polarisation's ε₁ first rises through zero at 7.70 eV, but with an ε₂ of 2.5 that is too damped to count as a plasmon. With such a loss a zero counts only if its width is under a fifth of its energy, and this one's width is more than that energy. That polarisation has no plasmon up to 23 eV.", "For light polarised in the direction in which the crystal conducts best, the ε₂ of the transitions between bands is already over 1 at 0.3 eV, the lowest energy that is looked at, so no onset is given.", "The absorption of a small sphere of it in water has no strong, clear peak between 0.5 and 5 eV, but rises to 103 μm² per μm³ by 5 eV. The sphere's plasmon needs ε₁ near −3.5 and a small ε₂.", "From 7.33 eV to 7.69 eV, ε₁ is negative for one polarisation and positive for another. But to count as hyperbolic it has to be larger in size than ε₂ in both, and no such range is 0.05 eV wide. Within that stretch it comes nearest at 7.46 eV, where ε is −0.09 + 2.7i nearly perpendicular to the bc plane and 0.09 + 2.7i along b."]}, "run_times": {"this_property": ["r²SCAN single point with independent-particle optics (11 atoms, 320 k-points, 160-point k-mesh for the optics, 160 bands, k·p interpolation between the k-points): 49 s on 16 vCPUs (AMD EPYC)."]}}